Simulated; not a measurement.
{"formula": "Ba2Mg3Zn2", "space_group": "C2/m", "property": "electric field gradients and quadrupole couplings", "method": {"name": "r²SCAN", "program": "dft", "known_error": "In our tests on 74 crystals, 83 quadrupole couplings of various elements lay typically 10% from the measured ones, and within 25% four times in five, though small ones can be far off."}, "notes": ["The gradients are for atoms at rest. Vzz is the tensor's principal value of largest size. A coupling is the size of eQVzz/h, for the isotope's tabulated quadrupole moment Q (Stone, IAEA, INDC(NDS)-0833, 2021). A site's number counts its element's sites in the structure's order."], "caution": "Some of these results are doubtful; see the notes after them.", "structure": {"cell": {"a": 12.518, "b": 4.595, "c": 8.413, "beta": 120.64}, "sites": [["Ba", "4i", 0.3674, 0, 0.229], ["Mg", "2a", 0, 0, 0], ["Mg", "4i", 0.1511, 0, 0.427], ["Zn", "4i", 0.3612, 0, 0.7941]], "relaxed_in": "r²SCAN", "starting_structure": "a calculated one from the Alexandria database"}, "values": {"sites": {"Ba": {"Vzz_1e21_V_per_m2": -11.2, "asymmetry": 0.91, "isotope": "137Ba", "quadrupole_coupling_size_MHz": 63.7, "highest_NQR_line_MHz": 36.0}, "Mg1": {"Vzz_1e21_V_per_m2": 1.41, "asymmetry": 0.04, "isotope": "25Mg", "quadrupole_coupling_size_MHz": 6.79, "highest_NQR_line_MHz": 2.04}, "Mg2": {"Vzz_1e21_V_per_m2": 0.8, "asymmetry": 0.41, "isotope": "25Mg", "quadrupole_coupling_size_MHz": 3.83, "highest_NQR_line_MHz": 1.12}, "Zn": {"Vzz_1e21_V_per_m2": 2.24, "asymmetry": 0.32, "Vzz_axis": "at 63° to its shortest bond (to Mg)", "isotope": "67Zn", "quadrupole_coupling_size_MHz": 6.61, "highest_NQR_line_MHz": 1.94}}}, "ground_state": {"method": "r²SCAN", "program": "dft", "energy_above_hull_meV_per_atom": 28, "magnetic_order": "none"}, "notes_on_the_results": {"notes": ["At Ba, Mg1 and Mg2, a coarser mesh of k-points may change the gradient by up to a quarter, or by 0.04 × 10²¹ V/m² where it is small.", "Where the asymmetry is near 1, Vzz's sign and axis say little."]}, "run_times": {"this_property": ["r²SCAN single point with electric field gradients, 2 runs (7 atoms): 16 s (980 k-points) and 28 s (1,920 k-points) on 16 vCPUs (AMD EPYC)."]}}